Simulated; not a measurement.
{"formula": "BaAg2GeSeS3", "space_group": "P1", "property": "orbital make-up of the electronic states", "method": {"name": "r²SCAN+rVV10, with Löwdin's projections of the states", "program": "our DFT code", "known_error": "In our tests on 61 crystals, our DFT code and VASP agreed within 0.05 eV on a centre and 1 point on a share nine times in ten, but another choice of orbitals often changes a share by 10 to 60% of itself, and typically moves a centre by 0.1 eV, or by 0.3 for an early metal's d and 0.7 for a metal's p."}, "notes": ["Our DFT code projects the states on free atoms' orbitals, made orthogonal by Löwdin's method, and our own script averages over energy, so counts and shares are approximate.", "A shell's centre is the mean energy of the middle 80% of its filled states, over all its element's atoms, and its marks are the means around their 10% and 90% points. Its count includes its share of the bonds, so a formally empty shell has one too.", "Energies are from the valence-band top, and states are counted down to −12 eV, or −17 for Ba 5p, Ge 4s, Ge 4p, Se 4p and S 3p. A shell may have gaps between its marks, so its centre is a mean and needn't be a level. Weight in a distant band can pull a mark far out, and the centre too.", "The shares of the highest filled and the lowest empty state are means over any states that are degenerate with them. Those within 0.3 eV can differ, since a flatter band nearby can outweigh that state.", "The rest of the states lies in shells that aren't named, such as most elements' outer s, or in no orbital, as between the atoms. At the lowest empty state it is so large that the named shells are a poor description. Most metals' empty p shells aren't projected on, so their neighbours' counts and shares take in part of that weight.", "The empty d shell of Ba is projected on for the shares, and not for the counts.", "The d shell of Ba is wide enough to take in part of the neighbours' states, so its weight in the filled states can be too high.", "These states are calculated without spin–orbit coupling, which would split Ba 5p and Se 4p.", "The remaining notes are on the crystal's structure and ground state.", "r²SCAN+rVV10 puts Cu's and Ag's filled d levels too high, so such a compound's gap is typically 0.6 to 1.1 eV too narrow, and can close."], "values": {"filled_shells": {"Ag 4d": {"electrons_per_atom": 9.8, "centre_eV": -4.22, "lower_mark_eV": -5.4, "upper_mark_eV": -2.6}, "Ba 5p": {"electrons_per_atom": 6.0, "centre_eV": -13.48, "lower_mark_eV": -14.2, "upper_mark_eV": -12.9}, "Ge 4s": {"electrons_per_atom": 1.2, "centre_eV": -11.2, "lower_mark_eV": -15.3, "upper_mark_eV": -7.7}, "Ge 4p": {"electrons_per_atom": 2.2, "centre_eV": null, "lower_mark_eV": null, "upper_mark_eV": -3.5}, "Se 4p": {"electrons_per_atom": 4.8, "centre_eV": -3.39, "lower_mark_eV": -6.1, "upper_mark_eV": -1.5}, "S 3p": {"electrons_per_atom": 4.9, "centre_eV": -3.73, "lower_mark_eV": -6.4, "upper_mark_eV": -1.7}}, "shares_within_0.3_eV_of_the_valence_band_top_percent": {"S 3p": 48, "Ag 4d": 27, "Se 4p": 19, "Ge 4p": 1, "the rest": 5}, "shares_within_0.3_eV_of_the_conduction_band_bottom_percent": {"Ge 4s": 20, "S 3p": 19, "Ba 5d": 19, "Se 4p": 7, "Ag 4d": 3, "Ge 4p": 1, "the rest": 30}, "shares_of_the_highest_filled_state_percent": {"S 3p": 50, "Ag 4d": 27, "Se 4p": 20, "the rest": 3}, "shares_of_the_lowest_empty_state_percent": {"S 3p": 9, "Ge 4s": 8, "Ag 4d": 4, "Se 4p": 4, "Ba 5d": 3, "the rest": 72}}, "structure": {"cell": {"a": 6.277, "b": 6.322, "c": 6.339, "alpha": 112.53, "beta": 114.52, "gamma": 100.87}, "sites": [["Ag", "1a", 0, 0, 0], ["Ag", "1a", 0.4023, 0.3737, 0.0019], ["Ba", "1a", 0.2057, 0.6828, 0.5144], ["Ge", "1a", 0.6871, 0.1674, 0.4903], ["Se", "1a", 0.0421, 0.5291, 0.8887], ["S", "1a", 0.3405, 0.1977, 0.4896], ["S", "1a", 0.669, 0.1493, 0.1257], ["S", "1a", 0.7282, 0.8301, 0.5014]], "relaxed_in": "r²SCAN+rVV10", "starting_structure": "a calculated one from the Open Quantum Materials Database"}, "ground_state": {"method": "r²SCAN+rVV10", "program": "our DFT code", "energy_above_hull_meV_per_atom": 2, "magnetic_order": "none"}, "notes_on_the_results": {"notes": ["Part of Ge 4p lies far down, among the s bands, which pull its lower mark down to −14.0 eV, and can pull its centre too, which comes out at −7.50 eV, so neither is given as a value.", "The highest energy at which Ba 5p holds most of the states is −12.74 eV, and the next band begins 3.85 eV above that."]}, "run_times": {"this_property": ["Our DFT code, r²SCAN+rVV10 single point with density of states, 2 runs (8 atoms, 6×6×6 k-mesh, 11×11×11 k-mesh for the density of states): 75 s each on 16 vCPUs (AMD EPYC).", "Of these, the runs added for the analysis of the shells (methods run: r²SCAN+rVV10) used 20 vCPU-minutes.", "Of these, the runs added for the analysis of the band edges (methods run: r²SCAN+rVV10) used 20 vCPU-minutes.", "A calculation may also rest on runs that weren't added for it."]}}